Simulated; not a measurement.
{"formula": "Mg2B2O5", "space_group": "P-1", "property": "pair of antisites", "of": {"defect": "B and Mg on each other's sites", "ends_as": "another defect, in which an exchanged atom lies far from the site that it was given", "charge": 0}, "method": {"name": "r²SCAN supercell, relaxed in a fixed cell", "program": "dft", "known_error": "It wasn't checked against measurement; in our tests larger cells changed it by up to 0.52 eV, and may change it by more where the two atoms aren't neighbours or leave their sites."}, "notes": ["Two nearby atoms of unlike elements, from among B and Mg, were exchanged in a supercell of 108 atoms that repeats every 10.3 Å, and all atoms were relaxed in the fixed cell.", "Only the neutral defect was calculated, though in a crystal with a gap a charged one may cost less.", "An element's sites are numbered in the order in which the structure lists them.", "The remaining notes are on the crystal's structure and ground state.", "The gap in r²SCAN is typically 20 to 30% too narrow, by our tests."], "caution": "Some of these results are doubtful; see the notes after them.", "values": {"energy_to_exchange_two_nearby_atoms_eV": 4.05}, "structure": {"cell": {"a": 3.111, "b": 6.162, "c": 9.202, "alpha": 104.43, "beta": 90.26, "gamma": 92.08}, "sites": [["Mg", "2i", 0.2313, 0.2098, 0.3543], ["Mg", "2i", 0.2657, 0.6271, 0.8973], ["B", "2i", 0.1644, 0.1205, 0.8308], ["B", "2i", 0.1995, 0.6817, 0.3569], ["O", "2i", 0.0632, 0.8618, 0.3001], ["O", "2i", 0.2357, 0.3042, 0.9466], ["O", "2i", 0.2416, 0.4775, 0.2583], ["O", "2i", 0.2708, 0.7249, 0.5053], ["O", "2i", 0.2771, 0.9069, 0.8197]], "relaxed_in": "r²SCAN", "starting_structure": "a measured one from the Crystallography Open Database"}, "ground_state": {"method": "r²SCAN", "program": "dft", "energy_above_hull_meV_per_atom": 0, "magnetic_order": "none"}, "notes_on_the_results": {"notes": ["The cheapest pair is B2–Mg1 (2.91 Å), whose exchange takes 4.05 eV.", "The exchanged Mg ends 0.7 Å and the exchanged B ends 1.4 Å from the site that it was given, so the energy is that of what the swap turns into, and not of a plain pair of antisites. The distances that shorten by 0.4 Å or more, to under 3.6 Å, are 2 B–O from 2.04 to 1.49 Å, 1 Mg–O from 2.97 to 2.06 Å, 1 B–O from 3.13 to 1.50 Å, 1 B–Mg from 2.91 to 2.35 Å, 1 B–O from 1.98 to 1.57 Å, 2 B–Mg from 3.08 to 2.56 Å and 20 more, which may include new bonds. In all, 1 B and 1 Mg move by 0.7 to 1.4 Å.", "The crystal's gap in r²SCAN is 6.04 eV, and the swap leaves 2.0 electrons in it, about 0.3 eV above the valence band. Further filled levels lie up to about 0.2 eV above the valence band.", "A learned potential (PET-OMat) gave DFT its first guesses, and found no other low minimum by pushing the atoms around this pair, leaving aside any in which it goes back. Also relaxed: B2–Mg1 (3.10 Å) from its first guess, 0.02 eV higher; B1–Mg1 (2.57 Å), 0.07 eV higher; B2–Mg1 (3.10 Å) from a pushed guess, 0.23 eV higher; B2–Mg1 (2.92 Å), 0.53 eV higher. Further pairs were relaxed only with that potential, which puts B2–Mg1 (3.26 Å), B1–Mg2 (3.27 Å), B2–Mg2 (3.15 Å) and 4 more higher, though it can misrank them."]}, "run_times": {"this_property": ["The learned potential PET-OMat, relaxations of a supercell with an antisite pair (108 atoms, 11 defect positions): 4.0 min on 16 vCPUs (AMD EPYC).", "r²SCAN relaxation in a fixed cell, 6 runs (108 atoms, 8 k-points): from 19 s to 98 s (both of those: 5 steps) on 16 vCPUs, summing to 6.2 min.", "r²SCAN single point, 14 runs: from 5 s (18 atoms, 162 k-points) to 3.5 min (108 atoms, 3×3×3 k-mesh) on 16 vCPUs, summing to 13 min.", "r²SCAN single point (18 atoms, 48 k-points): 14 s on 4 vCPUs (Intel Xeon).", "Together these used 6.1 vCPU-hours.", "Its runs, timed or not, include those on the perfect crystal."]}}